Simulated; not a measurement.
{"formula": "MgMn4O8", "space_group": "R-3m", "property": "Bader charges", "method": {"name": "r²SCAN+U (U = 1.7 eV on Mn), with Bader's analysis of the density", "program": "our DFT code", "known_error": "In our tests on over 100 crystals, our DFT code's and VASP's mean charges of an element differed by 0.01 e in the median, and by about 0.3 e at most, in perchlorates, where our DFT code's match a calculation with all the electrons."}, "notes": ["Sites are numbered by element in the order of the structure's list, and are given only where an element's atoms differ by 0.05 e or more.", "A Bader charge is not an oxidation state: in a salt it's usually smaller, and in an alloy it also counts how the atoms share the space.", "Our own script averages the atoms' charges, and gives any maximum of the density on a bond between two like atoms of a non-metal or metalloid to those atoms.", "The remaining notes are on the crystal's structure and ground state.", "In our tests on oxides, the gap in r²SCAN with a U missed measured ones by 0.5 eV on average, and was about as often too wide as too narrow.", "r²SCAN+U can choose the wrong magnetic order, or give one to a crystal that really has none."], "caution": "The crystal's structure or ground state is in some doubt; see the notes after the results.", "structure": {"cell": {"a": 5.853, "c": 14.742}, "sites": [["Mg", "3a", 0, 0, 0], ["Mn", "3b", 0, 0, 0.5], ["Mn", "9d", 0.5, 0, 0.5], ["O", "6c", 0, 0, 0.2323], ["O", "18h", 0.1499, 0.8501, 0.097]], "relaxed_in": "r²SCAN+U (U = 1.7 eV on Mn)", "starting_structure": "a calculated one from the Alexandria database"}, "values": {"mean_charges_e": {"Mg": 1.77, "Mn": 1.86, "O": -1.15}, "charges_of_unlike_sites_e": {"Mn1": 1.57, "Mn2": 1.96, "O1": -1.01, "O2": -1.2}, "mean_basin_volumes_Å3": {"Mg": 4.7, "Mn": 7.5, "O": 13.9}}, "ground_state": {"method": "r²SCAN+U", "program": "our DFT code", "energy_above_hull_meV_per_atom": 78, "magnetic_order": "antiferromagnetic", "kind_of_order_is_decided_in_this_method": false}, "notes_on_the_results": {"notes": ["The remaining notes are on the crystal's structure and ground state.", "Another structure of this formula, one from the Materials Project in space group R-3m too but with its atoms arranged differently, lies 26 meV per atom below the crystal.", "The magnetic order is undecided, since the lowest states are too close to rank with confidence.", "The gap depends on the order: in r²SCAN+U and on the same k-points, another state, with a net moment of 4.0 μB per formula unit, has a gap that is 0.16 eV narrower."]}, "run_times": {"this_property": ["Our DFT code, r²SCAN+U single point with Bader charges (26 atoms, 200 k-points, spin-polarised): 38 s on 16 vCPUs (AMD EPYC)."]}}